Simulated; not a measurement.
{"formula": "AgHgBr4", "space_group": "C2/m", "property": "altermagnetism and spin splitting", "method": {"name": "r²SCAN+rVV10", "program": "dft", "known_error": "Its classing of a given order agreed with a second analysis for all 137 antiferromagnets in our tests, so it is as sure as the calculated order and structure."}, "notes": ["These values belong to the calculated collinear order, which may well not be the real one, and another order would have others.", "The values leave out spin–orbit coupling.", "The remaining notes are on the crystal's structure and ground state.", "Without a U, r²SCAN+rVV10 can turn an insulating oxide or halide with moments into a metal.", "r²SCAN+rVV10 can give a metal moments that are too large, or that the real one lacks, and can choose the wrong order."], "values": {"is_altermagnet": false, "largest_spin_moment_within_a_sphere_μB": 0.26}, "structure": {"cell": {"a": 13.495, "b": 3.87, "c": 7.266, "beta": 115.74}, "sites": [["Ag", "2a", 0, 0, 0], ["Hg", "2d", 0, 0.5, 0.5], ["Br", "4i", 0.132, 0, 0.4668], ["Br", "4i", 0.373, 0, 0.0255]], "relaxed_in": "r²SCAN+rVV10", "starting_structure": "a calculated one from the Alexandria database"}, "ground_state": {"method": "r²SCAN+rVV10", "program": "dft", "energy_above_hull_meV_per_atom": 32, "magnetic_order": "antiferromagnetic"}, "notes_on_the_results": {"notes": ["In the calculated order, spins are parallel out to 3.87 Å, and opposed in all of the Ag–Ag pairs at 7.02 Å and in none at 7.27 Å. The real crystal's pattern can be another.", "It isn't an altermagnet, since a translation takes one spin's atoms to the other's, which makes the two spins' bands the same at every k-point. None of the orders that were searched is one."]}}